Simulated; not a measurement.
{"material": "amorphous Ge₂₀Se₄₂Te₃₈", "nominal_atomic_percent": {"Ge": 20.0, "Se": 42.0, "Te": 38.0}, "how_its_cells_were_made": "A learned potential (a NEP) cooled 6 melts of about 100 atoms (starting temperature 1200 K) at 0.7 K/ps, under 0.3 GPa, and another, PET-MAD, annealed them. VASP, in r²SCAN+rVV10 without spin, then relaxed each glass's atoms and volume at 0 K. The melts were cooled under a load, which was chosen to bring six trial glasses near their measured densities. So fast a quench leaves more disorder than a real glass has, and the composition may really crystallise or unmix.", "cell": "Number 6 of 6. One cell's values scatter about the glass's.", "atoms_in_the_cell": {"Ge": 20, "Se": 42, "Te": 38}, "structure": {"method": "A learned potential's quench, last relaxed in r²SCAN+rVV10 by our DFT code.", "cubic_cell_side_angstrom": 14.889, "positions_angstrom": {"Ge": [[10.17, 5.25, 11.48], [3.53, 2.82, 6.31], [12.07, 3.19, 2.67], [10.37, 1.7, 10.8], [5.21, 0.04, 4.34], [8.44, 6.9, 8.6], [5.47, 6.96, 13.7], [13.53, 2.27, 8.3], [5.25, 12.95, 7.41], [1.95, 13.56, 0.52], [0.73, 4.49, 10.91], [11.96, 11.52, 13.34], [13.65, 12.01, 0.87], [10.42, 4.03, 8.14], [14.44, 4.68, 1.24], [10.14, 12.84, 1.29], [3.96, 10.07, 6.16], [13.29, 6.24, 13.09], [3.99, 2.75, 10.1], [7.46, 12.06, 9.27]], "Se": [[2.01, 12.51, 13.23], [13.87, 4.01, 12.46], [6.3, 14.86, 6.43], [12.03, 3.16, 6.66], [6.74, 11.1, 7.19], [6.32, 7.72, 7.95], [12.7, 3.29, 0.37], [10.94, 6.73, 13.18], [5.0, 7.94, 11.51], [5.41, 13.18, 9.77], [9.62, 14.48, 11.7], [7.99, 5.86, 10.72], [13.17, 13.5, 13.97], [4.63, 4.82, 9.07], [12.48, 0.93, 3.3], [14.28, 6.86, 0.26], [13.86, 7.64, 11.26], [12.63, 1.11, 10.21], [9.24, 13.49, 8.61], [0.87, 12.0, 1.97], [7.19, 8.22, 14.74], [10.06, 8.57, 9.17], [0.09, 4.18, 8.65], [13.57, 9.23, 3.64], [11.95, 11.21, 11.0], [2.44, 3.16, 11.87], [5.82, 1.65, 11.19], [10.19, 0.29, 0.69], [2.9, 8.84, 8.0], [3.54, 1.71, 4.21], [13.6, 4.82, 3.48], [9.11, 5.48, 6.81], [4.17, 12.91, 3.6], [12.03, 12.25, 2.62], [13.27, 9.98, 14.6], [9.01, 2.3, 8.96], [11.7, 7.86, 3.58], [10.02, 3.19, 12.62], [9.76, 11.48, 14.26], [3.15, 12.42, 6.5], [3.31, 7.03, 14.72], [11.72, 5.19, 9.72]], "Te": [[2.08, 3.87, 1.21], [3.95, 10.16, 12.17], [6.09, 4.55, 13.06], [8.3, 6.23, 1.05], [8.66, 9.58, 2.62], [6.11, 5.42, 2.48], [5.48, 3.2, 0.51], [6.33, 11.63, 12.92], [1.41, 6.98, 11.13], [0.3, 7.99, 5.26], [4.78, 0.91, 13.41], [6.18, 7.02, 5.4], [11.87, 8.27, 7.42], [0.1, 1.05, 3.11], [5.82, 3.83, 7.06], [7.12, 0.62, 2.63], [8.83, 1.65, 4.6], [0.59, 13.25, 9.77], [14.74, 0.57, 6.7], [0.5, 0.82, 0.33], [1.68, 4.56, 5.67], [3.22, 9.54, 14.85], [2.57, 9.14, 4.1], [1.89, 14.68, 11.88], [4.52, 13.46, 1.08], [9.88, 11.93, 6.61], [12.52, 11.62, 7.3], [2.67, 5.59, 3.29], [10.07, 9.02, 5.18], [12.33, 14.24, 6.27], [14.52, 10.98, 10.87], [8.35, 0.23, 13.82], [0.48, 9.44, 7.72], [9.7, 3.96, 3.43], [8.06, 12.35, 2.79], [7.99, 10.38, 11.2], [6.16, 9.48, 4.11], [2.9, 1.21, 8.3]]}}, "density": {"method": "The volume that VASP's r²SCAN+rVV10 gave after the learned potential's quench.", "known_error": "It was about 4% under the measured density in 32 chalcogenide glasses and films.", "g_per_cm3": 4.84}, "thermal_conductivity": {"method": "Calculated by the harmonic theory of Allen and Feldman, in r²SCAN+rVV10 without spin, by our plane-wave PAW DFT code. That relaxed the cell's atoms again at its volume, to 0.003 eV/Å, and found its force constants by perturbation theory, at 300 eV and Γ. They were interpolated to 4×4×4 wavevectors, with the long-ranged forces of the Born charges. A mode's diffusivity sums its couplings to the others by the heat flux, and we gave that sum's delta function a Gaussian's standard deviation of 0.32 meV, which is four spacings of the lower half of the modes. The modes have Bose–Einstein statistics, and the structure is frozen at every temperature. Anharmonicity, the long free paths of sound waves, any electrons' heat and a film's interfaces are left out.", "known_error": "It usually reads low, and it failed its check on changes. For about 35 chalcogenide glasses and films at room temperature, it gave a median of about 0.75 of the measured value, and 0.6 to 1.15 for eight in ten. Most bulk selenides read about 0.7, as did Ge₂Sb₂Te₅, the best-measured film, while one laboratory's films and two Te-rich glasses mostly read high. It followed the changes among bulk Ge–Ga–Se glasses, but among like tellurides it did worse than assuming none. Other temperatures are unchecked, and many such glasses soften or crystallise below 600 K.", "cautions": ["Some of these results are doubtful; see the notes after them."], "at_300_k_w_per_m_k": 0.124, "along_x_y_and_z_at_300_k_w_per_m_k": [0.131, 0.12, 0.121], "by_temperature_w_per_m_k": {"100 K": 0.117, "150 K": 0.121, "200 K": 0.123, "250 K": 0.123, "300 K": 0.124, "400 K": 0.124, "500 K": 0.124, "600 K": 0.125}, "notes_on_the_results": {"cautions": ["In this cell, some interpolated modes away from Γ are imaginary, and are left out."]}}, "dielectric_response": {"method": "Perturbation theory in r²SCAN+rVV10 by our DFT code, on one shifted k-point, with the ions' part from the harmonic modes at Γ. One soft mode can dominate that part in a cell.", "known_error": "These weren't checked against measurements, and defect levels in a quenched cell's gap can inflate them. In 99 chalcogenide cells the electronic constant was a median 6% above that of a method in VASP, and the static one 9%. In this cell, the program warned that the k-points may be too few for this response.", "electronic_dielectric_constant": 10.4, "static_dielectric_constant": 22.5, "mean_born_charges_e": {"Ge": 2.41, "Se": -1.25, "Te": 0.11}}, "run_times": ["r²SCAN+rVV10 relaxation, perturbation theory with a field and Allen–Feldman sums in our DFT code (100 atoms): 2,548 s on 16 vCPUs (AMD EPYC)."]}